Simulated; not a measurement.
{"formula": "BaAg(CO3)2", "space_group": "C2/c", "property": "refractive index and optical absorption", "method": {"name": "r²SCAN by independent particles, moved to HSE06's gap, without excitons, local fields, phonons or spin–orbit coupling", "program": "dft", "known_error": "We have no test on magnets, and in our tests on 54 other crystals with direct gaps over 1.2 eV, it missed the refractive index measured below the gap by 3% on average."}, "notes": ["The onsets share the error of HSE06's gap. We have no test on such magnets, and in our tests on 44 magnetic insulators of 3d metals HSE06 missed the measured gap by 0.7 eV on average.", "The remaining notes are on the crystal's structure and ground state.", "r²SCAN can choose the wrong magnetic order, or give one to a crystal that really has none."], "caution": "Some of these results are doubtful; see the notes after them.", "structure": {"cell": {"a": 8.801, "b": 9.306, "c": 6.507, "beta": 104}, "sites": [["Ag", "4e", 0, 0.1065, 0.25], ["Ba", "4e", 0, 0.6662, 0.25], ["C", "8f", 0.2224, 0.3682, 0.3239], ["O", "8f", 0.1383, 0.5775, -0.0655], ["O", "8f", 0.1383, 0.0863, 0.6731], ["O", "8f", 0.1776, 0.2566, 0.201]], "relaxed_in": "r²SCAN", "starting_structure": "a calculated one from the Alexandria database"}, "values": {"refractive_index_at_long_wavelengths": 2.23, "electronic_permittivity": 5.1, "refractive_index_at_589_nm": 1.91, "refractive_index_at_589_nm_by_polarisation": {"perpendicular to the bc plane": 1.1, "along c": 1.7, "along b": 2.94}, "birefringence_at_long_wavelengths": 0.853, "birefringence_at_589_nm": 1.841, "abbe_number": null, "onset_of_direct_absorption_at_1_per_μm_eV": 1.58, "onset_above_band_gap_eV": 0.01, "onset_of_direct_absorption_at_10_per_μm_eV": 1.62, "direct_absorption_at_589_nm_per_μm": 16, "efficiency_of_an_ideal_solar_cell_0.5_μm_thick_by_direct_absorption_percent": 30.7}, "ground_state": {"method": "r²SCAN", "program": "dft", "energy_above_hull_meV_per_atom": 34, "magnetic_order": "antiferromagnetic"}, "notes_on_the_results": {"notes": ["Every transition is moved up by 1.03 eV, which makes the least direct gap 1.58 eV, as in HSE06. That is also its band gap, to within 0.02 eV.", "The transition across r²SCAN's least direct gap is weak: its Kane energy 2|p|²/m is 0.19 eV, as a mean over polarisations. No transition at that point up to 3.0 eV higher has a mean Kane energy of 1 eV. But absorption is strong just above that gap, so the transition across the least direct gap doesn't describe the edge.", "Some polarisation reaches 1 per μm at 1.58 eV, and at 1.67 eV all of them do, a spread of 0.10 eV. The first polarisation lies perpendicular to the bc plane and the last at 3° from c, 86° apart.", "Up to 9 eV, the mean ε₂, smoothed, has 5 peaks, of which the lowest in energy and the most prominent are 8.9 at 1.8 eV, 4.6 at 2.3 eV, 1.9 at 3.5 eV and 3.6 at 8.6 eV.", "Light of 589 nm lies above the direct gap, so the index there is the real part of a complex one, which we haven't tested and which can change fast with the wavelength. The mean index doesn't rise from 656 nm to 486, where it is 1.69 and 1.41, so it has no Abbe number.", "The mean indices, the absorption, its onsets and the efficiency are from n and k averaged over the three principal polarisations, whose permittivities are the eigenvalues of the complex tensor. The electronic permittivity is the mean of those eigenvalues in the static limit, and so needn't be the mean index squared. At 589 nm the three polarisations have indices of 1.14, 1.65 and 2.94, and coefficients 4πk/λ of 34, 3.4 and 9.9 per μm. The principal polarisations aren't all linear here, so their indices differ from those of linear ones, which give the birefringence. The onsets that are given for single polarisations are for linear ones, which needn't be these. Where the polarisations differ much, a real film or powder can be far from their mean, depending on its grains' size and orientation. Strong transitions at lower photon energies push at least one polarisation's ε₁ near or below zero there. Local fields and those transitions' lifetimes would move and weaken that resonance, so the values at this wavelength are only rough.", "Sunlight (AM1.5G) offers 26.7 mA/cm² above the band gap of 1.57 eV, of which a film 500 nm thick on a mirror, with no reflection at its front, absorbs 26.3. With only the radiative loss of a perfect absorber with that gap, a film's efficiency would be 30.7%. That is as uncertain as the absorption near the edge.", "The shift exceeds the gap that it corrects, so the strength of the absorption near the edge is uncertain. Where that absorption is strong, the index is uncertain too, even at long wavelengths. In a magnet one shift for all transitions is crude, and those within an ion's own shell, which colour many such crystals, are missing. Local fields, which are strong in a molecule or a molecular ion, would lower the index most along its bonds, and can halve the birefringence, though they hardly changed a carbonate's.", "The remaining notes are on the crystal's structure and ground state.", "The crystal's relaxation moved far from the starting structure.", "Without a U, the gap in r²SCAN of a compound with moments on an open d shell can be several times too narrow."]}, "run_times": {"this_property": ["HSE06 single point with band energies (40 atoms, 20 k-points, bands at 9 k-points, spin-polarised): 78 s on 32 vCPUs (AMD EPYC).", "r²SCAN single point with independent-particle optics, 2 runs (40 atoms, 80 k-points, spin-polarised): 68 s (1 k-point for the optics, 71 empty bands) and 42 min (134 empty bands) on 16 vCPUs (AMD EPYC).", "Together these used 12 vCPU-hours."]}}